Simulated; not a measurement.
{"what": "The least recoil energy that knocks Cl off a surface, as in sputtering and in the ion step of plasma atomic layer etching", "surface": "bare Ge(100), with buckled dimers (p(2×2)), then modified (added HCl: 8 in the cell, or 6.3 per nm²)", "kick": "It's given to the Cl atom, along the outward normal.", "series": "Other records change the material, its ending, the modifier, its coverage, the kicked atoms or the angle.", "method": "Born–Oppenheimer molecular dynamics in plane-wave PAW DFT, with r²SCAN in VASP, a cutoff of 400 eV and no dipole correction. It has a shifted 2×2 mesh, Gaussian smearing of 0.08 eV, whose free energy it follows, and the PAW files Cl, Ge and H.", "search": "The kicked atoms are given one common velocity, and the rest start still, at 0 K. Velocity Verlet moves them on VASP's forces, with no thermostat and a time step that keeps each move under about 0.1 Å. As bonds stretch, the electrons are solved again from spin-polarised starts, and a lower state is taken. A trial near the threshold then goes back to about where that state became the lower. The energy that it still gains is added to the outward motion of the kicked atoms and their ligands. A trial ends once the leading atom has turned back, or has come clear, with whatever it carries, by 2.5 Å more than the covalent radii's sum and at least 4 Å, or by 0.8 Å less once it's over the whole slab and pulled by under 0.2 eV/Å. One that does neither in 1.6 ps or 700 steps, or that nears the slab's next image, counts as not leaving. One that is clear counts as leaving if it has energy to spare. That is its kinetic energy along the normal, less the binding that remains and the numerical drift of the total energy, of which a hot molecule, or one with atoms that weren't kicked, is charged only its rise's share. The binding comes from the slab and the fragment calculated apart, each neutral and as it stands. Kicks are tried until one that takes it off and one that doesn't lie within 6%. That assumes that a stronger kick never does less, which can fail where the atom runs into others or can take them with it. Where that seemed likely, a weaker kick was tried too.", "limits": "This is one site and one direction, and counts only the first flight. What leaves is taken to be neutral, and the electrons stay in their lowest state that was found. Their total spin is free to change, which a real flight may be too quick for, and would then cost more. There are no vibrations, which would spread the threshold, and no spin–orbit coupling, which would lower it for a heavy open-shell atom. It isn't the ion energy at which sputtering begins, since an ion passes on only part of its energy, and that has to be turned outwards.", "check_against_measurements": "Three thresholds in r²SCAN were checked against electron-beam damage. A threshold's largest part is the energy to free an atom, which was checked by 24 elements' cohesive energies, without zero-point or spin–orbit terms. In r²SCAN those are a mean of 0.36 eV (6%) off, and the differences between elements 0.51 eV (25%), of which 94% have the right sign. The three thresholds meet the marks that were set beforehand, but those differences miss theirs, of 20%, so a comparison between elemental solids is rough. Its bonds to other elements weren't checked.", "slab": "Cl₈Ge₅₆H₂₄, over 128 Å². The slab was cut from the bulk crystal, with 7 atomic layers and an H-capped back. The lowest 2 layers and their H are held. Of the surface before its modification: The p(2×2) buckling stands in for the real face's closely related c(4×2). The modified layer is the lowest, in r²SCAN+rVV10 in our DFT code, of those that learned potentials proposed after 18,830 trial structures. A plasma leaves a layer that is less ordered, and often thicker. Its lattice is r²SCAN+rVV10's, from our DFT code. Its free atoms were relaxed in r²SCAN in VASP, to a largest force of 0.04 eV/Å.", "threshold_in_r²SCAN": {"eV": 4.78, "between_eV": [4.546, 4.796], "found": "where the spare energy vanishes, by interpolation", "the_Cl_leaves_just_above_it_as": "Cl", "ratio_to_the_frozen_removal_energy": 1.26}, "the_kicked_atoms": {"about": "In r²SCAN, before the kick. Bonds are judged by distance, up to 1.25 times the covalent radii's sum, but none is counted between a compound's cations, and only one for an H on a non-metal. Bader's charges scatter by about 0.1 e between like atoms, and divide a bond between the host's own atoms unreliably.", "kicked_mass_Da": 35.5, "depth_of_the_Cl_under_the_highest_atom_Å": 0.0, "bonds_to_the_rest_Å": {"Cl–Ge": [2.14]}, "Bader_charges_e": {"the_kicked_Cl": -0.49, "mean_of_the_atoms_that_hold_it": {"Ge": 1.2}}, "the_slab's_gap_on_these_k_points_eV": 1.54}, "frozen_removal_energy": {"about": "The energy to take the kicked atoms far away with every atom frozen, theirs and the slab's, as single points on the r²SCAN structure. The slab and the free atoms are each neutral, and each the lowest that a few starting spins led to. The other methods start from r²SCAN's electronic states, and only rVV10 has long-range dispersion. Nothing relaxes, so it's more than a desorption energy.", "eV": {"r²SCAN": 3.79, "r²SCAN+rVV10": 3.87, "PBEsol": 4.04, "RPBE": 3.52, "HSE06": 3.78}, "the_methods": "agree that it costs energy", "spread_eV": 0.52, "spread_%_of_r²SCAN's": 13.7, "moments_in_r²SCAN_μB": {"free Cl": 1, "the slab that is left": 1.0}}, "trials_in_r²SCAN": [{"kick_eV": 3.864, "outcome": "the Cl turned back", "after_fs": 225, "steps_calculated": 103, "highest_rise_Å": 2.23, "drift_of_the_total_energy_%_of_the_kick": 2.4}, {"kick_eV": 4.546, "outcome": "Cl comes clear, but would fall back", "after_fs": 190, "steps_calculated": 90, "highest_rise_Å": 3.22, "kinetic_energy_along_the_normal_eV": 0.01, "binding_that_remains_eV": 0.42, "spare_eV": -0.45, "gained_by_changes_of_spin_state_eV": 0.04, "drift_of_the_total_energy_%_of_the_kick": 0.9}, {"kick_eV": 4.796, "outcome": "Cl leaves", "after_fs": 117, "steps_calculated": 57, "highest_rise_Å": 3.2, "kinetic_energy_along_the_normal_eV": 0.44, "binding_that_remains_eV": 0.36, "spare_eV": 0.04, "gained_by_changes_of_spin_state_eV": 0.03, "drift_of_the_total_energy_%_of_the_kick": 0.9}, {"kick_eV": 5.599, "outcome": "Cl leaves", "after_fs": 82, "steps_calculated": 40, "highest_rise_Å": 3.09, "kinetic_energy_along_the_normal_eV": 1.5, "binding_that_remains_eV": 0.29, "spare_eV": 1.16, "gained_by_changes_of_spin_state_eV": 0.04, "drift_of_the_total_energy_%_of_the_kick": 0.9}], "the_slowest_flight_that_left": {"about": "In r²SCAN, after the kick of 4.796 eV. The rise, the kinetic energy and the pull are along the normal, for the centre of mass of the kicked atoms with any ligands that hung on them, less any that have broken away. Their moment is that within the PAW spheres, which hold only part of it.", "columns": ["fs", "rise_Å", "kinetic_energy_eV", "the_cell's_potential_energy_eV", "pull_back_eV_per_Å", "moment_μB"], "rows": [[10.31, 0.51, 3.96, 0.81, 2.4, 0.0], [22.77, 1.04, 2.71, 1.9, 2.19, 0.0], [38.17, 1.56, 1.7, 2.69, 1.65, 0.0], [55.77, 2.04, 1.09, 3.16, 0.98, 0.36], [77.77, 2.52, 0.71, 3.53, 0.61, 0.45], [106.37, 3.03, 0.49, 3.8, 0.29, 0.47]], "hardest_pull_eV_per_Å": 2.44, "at_a_rise_of_Å": 0.6, "as_Cl_comes_clear": {"angle_from_the_normal_deg": 30, "kinetic_energy_of_its_sideways_motion_eV": 0.15, "kinetic_energy_of_the_slab_eV": 0.4, "largest_move_of_an_atom_of_the_slab_Å": 1.39}}, "least_energy_of_a_particle_that_could_give_the_kick": {"about": "By the kinematics of one elastic head-on collision, from the r²SCAN threshold. They hold only for one direct hit from behind the atom, as by an electron that has crossed a thin foil, and aren't thresholds for a plasma's ions.", "an_ion_eV": {"He": 13.1, "Ne": 5.16, "Ar": 4.79, "Kr": 5.71, "Xe": 7.13}, "an_electron_keV": 72.1}, "tests_of_the_method": {"The frozen removal energy in r²SCAN on a Γ-centred 3×3 mesh": {"eV": 3.79, "difference_eV": 0.0, "difference_%": 0.0}}, "structure": {"about": "In Å, with atoms counted from 0.", "cell": [[11.313, 0.0, 0.0], [0.0, 11.313, 0.0], [0.0, 0.0, 27.1]], "symbols": ["Ge", "Ge", "Ge", "Ge", "Ge", "Ge", "Ge", "Ge", "Ge", "Ge", "Ge", "Ge", "Ge", "Ge", "Ge", "Ge", "H", "H", "H", "H", "H", "H", "H", "H", "H", "H", "H", "H", "H", "H", "H", "H", "Ge", "Ge", "Ge", "Ge", "Ge", "Ge", "Ge", "Ge", "Ge", "Ge", "Ge", "Ge", "Ge", "Ge", "Ge", "Ge", "Ge", "Ge", "Ge", "Ge", "Ge", "Ge", "Ge", "Ge", "Ge", "Ge", "Ge", "Ge", "Ge", "Ge", "Ge", "Ge", "Ge", "Ge", "Ge", "Ge", "H", "H", "Cl", "Cl", "Cl", "H", "Cl", "H", "Ge", "Ge", "Ge", "Ge", "H", "H", "H", "Cl", "H", "Cl", "Cl", "Cl"], "positions": [[8.485, 5.657, 2.938], [0.0, 8.485, 2.938], [8.485, 0.0, 2.938], [0.0, 2.828, 2.938], [2.828, 5.657, 2.938], [5.657, 8.485, 2.938], [2.828, 0.0, 2.938], [5.657, 2.828, 2.938], [9.899, 4.243, 4.352], [1.414, 7.071, 4.352], [9.899, 9.899, 4.352], [1.414, 1.414, 4.352], [4.243, 4.243, 4.352], [7.071, 7.071, 4.352], [4.243, 9.899, 4.352], [7.071, 1.414, 4.352], [7.63, 4.815, 2.007], [9.34, 6.498, 2.007], [0.842, 9.34, 2.007], [10.472, 7.63, 2.007], [7.648, 10.459, 2.0], [9.322, 0.855, 2.0], [10.459, 1.992, 2.0], [0.855, 3.665, 2.0], [1.992, 4.802, 2.0], [3.665, 6.511, 2.0], [4.802, 7.648, 2.0], [6.511, 9.322, 2.0], [1.974, 10.472, 2.007], [3.683, 0.842, 2.007], [4.815, 1.974, 2.007], [6.498, 3.683, 2.007], [0.02, 5.638, 5.765], [2.834, 8.479, 5.758], [11.308, 0.005, 5.777], [2.799, 2.856, 5.766], [1.408, 4.25, 7.269], [4.237, 7.07, 7.188], [1.423, 9.891, 7.159], [4.246, 1.424, 7.093], [2.868, 5.678, 8.675], [5.633, 8.443, 8.663], [2.857, 0.032, 8.508], [5.632, 2.803, 8.524], [4.211, 9.945, 10.0], [7.006, 1.489, 10.078], [10.459, 7.015, 13.384], [5.58, 0.043, 11.464], [-5.636, -0.019, 5.765], [-2.818, 2.817, 5.765], [5.66, -5.662, 5.769], [-2.853, -2.799, 5.766], [-4.248, -1.409, 7.267], [-1.423, 1.418, 7.226], [-4.227, 4.228, 7.163], [-1.416, -4.24, 7.096], [-2.825, 0.033, 8.713], [-0.037, 2.825, 8.705], [-2.804, -5.623, 8.518], [-0.023, -2.857, 8.521], [-1.324, -1.42, 10.002], [1.426, 1.337, 9.994], [-1.5, 4.303, 10.066], [1.377, -4.205, 10.026], [0.523, -0.506, 11.267], [4.299, 0.845, 13.387], [-0.031, -5.613, 11.463], [2.312, -2.289, 11.251], [-2.111, -2.323, 10.962], [2.788, 0.75, 13.164], [1.323, -7.004, 12.467], [6.954, -1.332, 12.491], [11.433, 6.368, 15.179], [4.774, 0.107, 14.637], [-0.037, 0.033, 13.297], [10.641, 8.534, 13.276], [4.357, 4.254, 9.999], [7.06, 6.966, 9.993], [6.13, 5.192, 11.339], [7.902, 3.411, 11.34], [3.507, 3.346, 10.892], [7.972, 7.83, 10.868], [2.341, 2.137, 10.928], [8.347, 6.687, 13.71], [5.699, 5.623, 12.743], [2.856, -2.753, 13.314], [4.701, 2.948, 13.736], [8.529, 2.834, 13.335]], "held_atoms": [0, 1, 2, 3, 4, 5, 6, 7, 8, 9, 10, 11, 12, 13, 14, 15, 16, 17, 18, 19, 20, 21, 22, 23, 24, 25, 26, 27, 28, 29, 30, 31], "kicked_atoms": [72], "direction_of_the_kick": [0, 0, 1], "moves_of_over_0.2_Å_by_the_end_of_the_trial_at_4.796_eV": {"Ge 46": [0.21, -0.31, 0.82], "Ge 66": [0.02, 0.05, 0.26], "Cl 72": [-0.72, 0.44, 3.2], "H 75": [0.37, -0.34, 1.3], "Cl 83": [0.17, 0.1, 0.13]}}, "run_times": ["r²SCAN relaxation in VASP (88 atoms): 677 s on 32 vCPUs (AMD EPYC).", "single point in VASP (r²SCAN), 7 runs (87 to 88 atoms): 143 to 754 s each on 32 vCPUs (AMD EPYC, Intel Xeon).", "single points of a free atom or molecule in VASP, in several spin states (r²SCAN) (1 atoms): 31 s on 16 vCPUs (AMD EPYC).", "a leg of a r²SCAN trajectory in VASP, 10 runs (88 atoms): 1,540 to 4,818 s each on 32 vCPUs (AMD EPYC, Intel Xeon).", "single points in VASP (r²SCAN, r²SCAN+rVV10, PBEsol, RPBE), 2 runs (87 to 88 atoms): 416 to 466 s each on 32 vCPUs (AMD EPYC).", "single points of a free atom or molecule in VASP, in several spin states (r²SCAN, r²SCAN+rVV10, PBEsol, RPBE) (1 atoms): 41 s on 16 vCPUs (AMD EPYC).", "r²SCAN single point in VASP, with Bader's charges by critic2 (88 atoms): 134 s on 32 vCPUs (AMD EPYC).", "single points in VASP (r²SCAN, HSE06), 2 runs (87 to 88 atoms): 1,211 to 3,245 s each on 32 vCPUs (AMD EPYC).", "single points of a free atom or molecule in VASP, in several spin states (r²SCAN, HSE06) (1 atoms): 42 s on 16 vCPUs (Intel Xeon)."]}